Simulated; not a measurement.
{"formula": "AlTaS4", "space_group": "P2/m", "property": "band gap", "method": {"name": "HSE06, without phonons or spin–orbit coupling, but for the values that name the coupling", "program": "dft"}, "notes": ["The change that spin–orbit coupling makes to the gap is from HSE06 made self-consistent with it."], "values": {"band_gap_eV": 0.57, "gap_type": "direct", "valence_top_at": "Γ", "conduction_bottom_at": "Γ", "least_direct_gap_eV": 0.57, "band_gap_with_spin_orbit_eV": 0.54, "least_direct_gap_with_spin_orbit_eV": 0.54}, "structure": {"cell": {"a": 6.035, "b": 3.431, "c": 6.254, "beta": 109.13}, "sites": [["Al", "1a", 0, 0, 0], ["Ta", "1e", 0.5, 0.5, 0], ["S", "2m", 0.2567, 0, 0.7553], ["S", "2n", 0.237, 0.5, 0.2262]], "relaxed_in": "r²SCAN+rVV10", "starting_structure": "a calculated one from the Alexandria database"}, "ground_state": {"method": "r²SCAN+rVV10", "program": "dft", "energy_above_hull_meV_per_atom": 47, "band_gap_eV": 0.17, "band_gap_with_spin_orbit_eV": 0.15, "magnetic_order": "none"}, "notes_on_the_results": {"notes": ["The coupling changes the ground state's gap, and its direct gaps on average, by so little that the bands are taken not to be inverted by it."], "on_the_method": {"known_error": "In our tests on 27 semiconductors to which it gave under 1 eV, HSE06 missed the measured gap by 0.2 eV on average."}}, "run_times": {"this_property": ["HSE06 single point with band energies, 2 runs (6 atoms, 128 k-points): 13 s (bands at 1 k-point) and 15 s (bands at 5 k-points) on 16 vCPUs (AMD EPYC).", "HSE06 single point (6 atoms, 128 k-points): 29 s on 16 vCPUs (AMD EPYC).", "HSE06+SOC single point (6 atoms, 128 k-points): 60 s on 16 vCPUs (AMD EPYC).", "HSE06+SOC single point with band energies (6 atoms, 128 k-points, bands at 5 k-points): 83 s on 16 vCPUs (AMD EPYC).", "Together these used 53 vCPU-minutes."]}}